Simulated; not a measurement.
{"formula": "La3UO7", "space_group": "Cmcm", "property": "band gap", "method": {"name": "HSE06, without phonons or spin–orbit coupling", "program": "dft", "known_error": "We have no test on such magnets, and in our tests on four magnetic dioxides of actinides HSE06 missed the measured gap by 0.3 eV on average."}, "notes": ["Spin–orbit coupling, which is left out, splits a partly filled f shell, and may change this gap markedly.", "The remaining notes are on the crystal's structure and ground state.", "The ground state's moments on uranium are the spins alone, without the orbital moments that spin–orbit coupling brings. The real moments on uranium, and their order, may be quite different, or they may vanish.", "r²SCAN+U can choose the wrong magnetic order, or give one to a crystal that really has none."], "caution": "The crystal's structure or ground state is in some doubt; see the notes after the results.", "values": {"band_gap_eV": 3.67, "gap_type": "direct", "valence_top_at": "Γ", "conduction_bottom_at": "Γ", "least_direct_gap_eV": 3.67, "band_gap_with_spin_orbit_eV": null, "sizes_of_the_largest_moments_within_atomic_spheres_μB": {"U": 0.87}}, "structure": {"cell": {"a": 7.88, "b": 11.267, "c": 8.058}, "sites": [["La", "4a", 0, 0, 0], ["La", "8g", 0.2345, 0.2639, 0.25], ["U", "4b", 0, 0.5, 0], ["O", "4c", 0, 0.1345, 0.25], ["O", "4c", 0, 0.4206, 0.25], ["O", "4c", 0, 0.8708, 0.25], ["O", "16h", 0.2028, 0.3773, 0.5281]], "relaxed_in": "r²SCAN+U (U = 1 eV on uranium)", "starting_structure": "a calculated one from the Alexandria database"}, "ground_state": {"method": "r²SCAN+U", "program": "dft", "energy_above_hull_meV_per_atom": 0, "band_gap_eV": 2.45, "band_gap_with_spin_orbit_eV": 2.2, "magnetic_order": "ferromagnetic", "kind_of_order_is_decided_in_this_method": false}, "notes_on_the_results": {"notes": ["Both edges belong to the majority spin.", "HSE06 with spin–orbit coupling isn't set up here for magnets. The change that the coupling makes in r²SCAN+U would leave a gap of 3.42 eV, but what it does to this partly filled shell there needn't hold in HSE06.", "The remaining notes are on the crystal's structure and ground state.", "The magnetic order is undecided, since the lowest states are too close to rank with confidence."]}, "run_times": {"this_property": ["HSE06 single point with band energies, 2 runs (22 atoms, 3×3×3 k-mesh, bands at 6 k-points, spin-polarised): 7.5 to 9.1 min each on 16 vCPUs (Intel Xeon).", "PBEsol+U single point, 2 runs (22 atoms, 8 k-points, spin-polarised): 25 to 26 s each on 4 vCPUs (Intel Xeon).", "PBEsol+U search for the lowest filling of the orbitals (22 atoms, 8 k-points, spin-polarised, light settings): 50 s on 4 vCPUs (Intel Xeon).", "Together these used 4.6 vCPU-hours."]}}